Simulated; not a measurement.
{"formula": "NaTlPaCl6", "space_group": "P-31c", "property": "orbital make-up of the electronic states", "method": {"name": "r²SCAN+rVV10, with Löwdin's projections of the states", "program": "our DFT code", "known_error": "In our tests on 61 crystals, our DFT code and VASP agreed within 0.05 eV on a centre and 1 point on a share nine times in ten, but another choice of orbitals often changes a share by 10 to 60% of itself, and typically moves a centre by 0.1 eV, or by 0.3 for an early metal's d and 0.7 for a metal's p."}, "notes": ["Our DFT code projects the states on free atoms' orbitals, made orthogonal by Löwdin's method, and our own script averages over energy, so counts and shares are approximate.", "A shell's centre is the mean energy of the middle 80% of its filled states, over all its element's atoms, and its marks are the means around their 10% and 90% points. Its count includes its share of the bonds, so a formally empty shell has one too.", "Energies are from the valence-band top, and states are counted down to −12 eV, or −17 for Tl 6s, Tl 6p, Pa 6d and Cl 3p. A shell may have gaps between its marks, so its centre is a mean and needn't be a level. Weight in a distant band can pull a mark far out, and the centre too.", "In reality the 5f states of Pa are much changed by spin–orbit coupling and by correlation, which are left out, so their figures are only a rough guide.", "The shares of the highest filled and the lowest empty state are means over any states that are degenerate with them. Those within 0.3 eV can differ, since a flatter band nearby can outweigh that state.", "The rest of the states lies in shells that aren't named, such as most elements' outer s, or in no orbital, as between the atoms. Most metals' empty p shells aren't projected on, so their neighbours' counts and shares take in part of that weight.", "The d shell of Pa is wide enough to take in part of the neighbours' states, so its weight in the filled states can be too high.", "These states are calculated without spin–orbit coupling, which would split Tl 6p.", "The remaining notes are on the crystal's structure and ground state.", "Few compounds of Pa have been made, so a missing competing phase is likelier than usual.", "A partly filled 5f shell has several states in r²SCAN, and a calculation can end in one that is up to 0.1 eV per atom above the lowest, with another gap and another ranking of the magnetic orders.", "r²SCAN puts the filled 5f levels of protactinium too high and the empty ones too low, so the real gap may be much wider than r²SCAN's, as it was by 1.5 to 2 eV in our tests of three dioxides.", "With spin–orbit coupling a gap in r²SCAN+rVV10 is usually too narrow, so it needn't be nearer the real one than the gap without.", "r²SCAN+rVV10 can choose the wrong magnetic order, or give one to a crystal that really has none."], "caution": "The crystal's structure or ground state is in some doubt; see the notes after the results.", "structure": {"cell": {"a": 7.104, "c": 13.039}, "sites": [["Na", "2c", "1/3", "2/3", 0.25], ["Tl", "2b", 0, 0, 0], ["Pa", "2d", "2/3", "1/3", 0.25], ["Cl", "12i", 0.0131, 0.3763, 0.6334]], "relaxed_in": "r²SCAN+rVV10", "starting_structure": "a calculated one from the Alexandria database"}, "values": {"filled_shells": {"Tl 6s": {"electrons_per_atom": 2.0, "centre_eV": -4.87, "lower_mark_eV": -6.4, "upper_mark_eV": -2.5}, "Tl 6p": {"electrons_per_atom": 0.7, "centre_eV": null, "lower_mark_eV": null, "upper_mark_eV": -3.8}, "Pa 6d": {"electrons_per_atom": 2.1, "centre_eV": null, "lower_mark_eV": null, "upper_mark_eV": -4.1}, "Pa 5f": {"electrons_per_atom": 1.8, "centre_eV": -1.58, "lower_mark_eV": -4.1, "upper_mark_eV": 0.0}, "Cl 3p": {"electrons_per_atom": 5.4, "centre_eV": -4.06, "lower_mark_eV": -5.1, "upper_mark_eV": -3.3}}, "shares_within_0.3_eV_of_the_valence_band_top_percent": {"Pa 5f": 99}, "shares_within_0.3_eV_of_the_conduction_band_bottom_percent": {"Pa 5f": 86, "Cl 3p": 10, "Tl 6p": 1, "the rest": 3}, "shares_of_the_highest_filled_state_percent": {"Pa 5f": 99}, "shares_of_the_lowest_empty_state_percent": {"Pa 5f": 86, "Cl 3p": 7, "Tl 6p": 3, "the rest": 3}, "other_spins_edge_below_the_valence_band_top_eV": 2.16, "other_spins_edge_above_the_conduction_band_bottom_eV": 0.35, "top_and_bottom_have_opposite_spins": false}, "ground_state": {"method": "r²SCAN+rVV10", "program": "our DFT code", "energy_above_hull_meV_per_atom": 18, "magnetic_order": "ferromagnetic", "kind_of_order_is_decided_in_this_method": false}, "notes_on_the_results": {"notes": ["Part of Tl 6p lies far down, among the s bands, which pull its lower mark down to −16.1 eV, and can pull its centre too, which comes out at −6.64 eV, so neither is given as a value.", "Part of Pa 6d lies far down, among the s bands, which pull its lower mark down to −16.4 eV, and can pull its centre too, which comes out at −6.89 eV, so neither is given as a value.", "The remaining notes are on the crystal's structure and ground state.", "The ground state's moments on protactinium are the spins alone, without the orbital moments that spin–orbit coupling brings. The real moments on protactinium, and their order, may be quite different, or they may vanish.", "The magnetic order is undecided, since the lowest states are too close to rank with confidence. The spins lie 7.1 Å or more apart and hardly couple, so they would be paramagnetic at all but the lowest temperatures."]}, "run_times": {"this_property": ["Our DFT code, r²SCAN+rVV10 single point with density of states (18 atoms, 48 k-points, 405-point k-mesh for the density of states, spin-polarised): 46 s on 16 vCPUs (AMD EPYC)."]}}